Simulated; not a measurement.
{"formula": "Y3PdZn8", "space_group": "R3m", "property": "electric field gradients and quadrupole couplings", "method": {"name": "r²SCAN", "program": "our DFT code", "known_error": "In our tests on 74 crystals, 83 quadrupole couplings of various elements lay typically 10% from the measured ones, and within 25% four times in five, though small ones can be far off."}, "notes": ["The gradients are for atoms at rest. Vzz is the tensor's principal value of largest size. A coupling is the size of eQVzz/h, for the isotope's tabulated quadrupole moment Q (Stone, IAEA, INDC(NDS)-0833, 2021). A site's number counts its element's sites in the structure's order.", "The gradient at Pd is what is left of large parts that cancel. In our repeats of gradients over 0.3 × 10²¹ V/m² that passed our other checks, our DFT code's and VASP's sizes differed by over a quarter at 3 of 36 sites of Pd and 12 of 55 of Pt."], "caution": "Some of these results are doubtful; see the notes after them.", "structure": {"cell": {"a": 5.252, "c": 26.507}, "sites": [["Y", "3a", 0, 0, 0], ["Y", "3a", 0, 0, 0.1265], ["Y", "3a", 0, 0, 0.5134], ["Pd", "3a", 0, 0, 0.6239], ["Zn", "3a", 0, 0, 0.3155], ["Zn", "3a", 0, 0, 0.8189], ["Zn", "9b", 0.167, 0.833, 0.9021], ["Zn", "9b", 0.1672, 0.8328, 0.3984]], "relaxed_in": "r²SCAN", "starting_structure": "a calculated one from the Alexandria database"}, "values": {"sites": {"Y1": {"Vzz_1e21_V_per_m2": -1.71, "asymmetry": 0.0}, "Y2": {"Vzz_1e21_V_per_m2": -2.2, "asymmetry": 0.0}, "Y3": {"Vzz_1e21_V_per_m2": -1.84, "asymmetry": 0.0}, "Pd": {"Vzz_1e21_V_per_m2": 2.8, "asymmetry": 0.0, "isotope": "105Pd", "quadrupole_coupling_size_MHz": 44.6, "highest_NQR_line_MHz": 13.4}, "Zn1": {"Vzz_1e21_V_per_m2": -2.06, "asymmetry": 0.0, "Vzz_axis": "along c", "isotope": "67Zn", "quadrupole_coupling_size_MHz": 6.07, "highest_NQR_line_MHz": 1.82}, "Zn2": {"Vzz_1e21_V_per_m2": 4.01, "asymmetry": 0.0, "Vzz_axis": "along c", "isotope": "67Zn", "quadrupole_coupling_size_MHz": 11.8, "highest_NQR_line_MHz": 3.54}, "Zn3": {"Vzz_1e21_V_per_m2": -1.74, "asymmetry": 0.86, "Vzz_axis": "at 66° to its shortest bond (to Zn)", "isotope": "67Zn", "quadrupole_coupling_size_MHz": 5.13, "highest_NQR_line_MHz": 1.39}, "Zn4": {"Vzz_1e21_V_per_m2": -3.86, "asymmetry": 0.1, "Vzz_axis": "at right angles to c", "isotope": "67Zn", "quadrupole_coupling_size_MHz": 11.4, "highest_NQR_line_MHz": 3.41}}}, "ground_state": {"method": "r²SCAN", "program": "our DFT code", "energy_above_hull_meV_per_atom": 79, "magnetic_order": "none"}, "notes_on_the_results": {"notes": ["At Y1, Y2, Y3 and Pd, a coarser mesh of k-points may change the gradient by up to a quarter, or by 0.04 × 10²¹ V/m² where it is small.", "Where the asymmetry is near 1, Vzz's sign and axis say little."]}, "run_times": {"this_property": ["Our DFT code, r²SCAN single point with electric field gradients (12 atoms, 864 k-points): 11 s on 16 vCPUs (AMD EPYC).", "Our DFT code, r²SCAN single point with electric field gradients (12 atoms, 500 k-points): 36 s on 4 vCPUs (AMD EPYC).", "Together these used 5.3 vCPU-minutes."]}}